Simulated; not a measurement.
{"formula": "La5Ga4SnSb10", "space_group": "P1", "property": "Mössbauer parameters", "of": {"nucleus": "119Sn"}, "method": {"name": "r²SCAN+rVV10", "program": "dft", "known_error": "In our tests its isomer shifts missed 27 measured ones by 0.12 mm/s on average, and its splittings were typically a quarter off, and too large for tin(II)."}, "notes": ["The parameters are for atoms at rest. Velocities are for the γ ray of 23.87 keV. The splitting has the sign of eQVzz, for the excited level's tabulated quadrupole moment Q of −132 mb (Stone, IAEA, INDC(NDS)-0833, 2021). A site's number counts its element's sites in the structure's order.", "The isomer shift is against CaSnO₃ or SnO₂, from the density at the nucleus by a straight line that is fitted to the measured shifts of 27 sites. How well it ranks similar crystals hasn't been tested.", "Spin–orbit coupling is left out, which can move the gradients at and beside Sn and Sb. In our tests it moved some heavy elements' by next to nothing, and Bi's in Bi₂Se₃ by over half."], "values": {"sites": {"Sn1": {"isomer_shift_mm_per_s": 2.15, "quadrupole_splitting_mm_per_s": 1.0, "Vzz_1e21_V_per_m2": -12.1, "asymmetry": 0.14, "Vzz_axis": "at 45° to its shortest bond (to Ga)"}, "Sn2": {"isomer_shift_mm_per_s": 2.29, "quadrupole_splitting_mm_per_s": 1.63, "Vzz_1e21_V_per_m2": -19.6, "asymmetry": 0.09, "Vzz_axis": "at 46° to its shortest bond (to Ga)"}}, "mean_isomer_shift_mm_per_s": 2.22}, "structure": {"cell": {"a": 4.414, "b": 11.735, "c": 22.008, "alpha": 100.82, "beta": 90, "gamma": 89.97}, "sites": [["La", "1a", 0, 0, 0], ["La", "1a", -0.0001, 0.005, 0.8001], ["La", "1a", 0.4899, 0.4443, 0.7435], ["La", "1a", 0.4915, 0.4489, 0.9451], ["La", "1a", 0.4961, 0.4497, 0.1427], ["La", "1a", 0.4974, 0.4436, 0.5395], ["La", "1a", 0.5009, 0.4484, 0.3395], ["La", "1a", 0.99, -0.0002, 0.3945], ["La", "1a", 0.9921, 0.0052, 0.5962], ["La", "1a", 0.9961, 0.9986, 0.1972], ["Ga", "1a", 0.2446, 0.7241, 0.1988], ["Ga", "1a", 0.2444, 0.7243, 0.3945], ["Ga", "1a", 0.2446, 0.7242, 0.0038], ["Ga", "1a", 0.2443, 0.7245, 0.6095], ["Ga", "1a", 0.2446, 0.7242, 0.8167], ["Ga", "1a", 0.7446, 0.7243, 0.1412], ["Ga", "1a", 0.7443, 0.7244, 0.3371], ["Ga", "1a", 0.7447, 0.7243, 0.9464], ["Sn", "1a", 0.7444, 0.7246, 0.5373], ["Sn", "1a", 0.7449, 0.7245, 0.7442], ["Sb", "1a", -0.0011, 0.5415, 0.6508], ["Sb", "1a", 0.0025, 0.5431, 0.449], ["Sb", "1a", 0.4873, 0.9062, 0.4855], ["Sb", "1a", 0.4902, 0.9075, 0.6877], ["Sb", "1a", 0.4941, 0.8982, 0.2865], ["Sb", "1a", 0.4979, 0.8985, 0.0879], ["Sb", "1a", 0.4971, 0.2238, 0.021], ["Sb", "1a", 0.4968, 0.2253, 0.8215], ["Sb", "1a", 0.5011, 0.903, 0.8899], ["Sb", "1a", 0.4963, 0.2231, 0.2191], ["Sb", "1a", 0.494, 0.2253, 0.6196], ["Sb", "1a", 0.4939, 0.2233, 0.4179], ["Sb", "1a", 0.9953, 0.2237, 0.5182], ["Sb", "1a", 0.9969, 0.2248, 0.3186], ["Sb", "1a", 0.9929, 0.224, 0.7203], ["Sb", "1a", 0.9964, 0.2251, 0.1205], ["Sb", "1a", 0.9947, 0.2252, 0.9218], ["Sb", "1a", 0.9894, 0.5453, 0.854], ["Sb", "1a", 0.9941, 0.5498, 0.0533], ["Sb", "1a", 0.9975, 0.5505, 0.252]], "relaxed_in": "r²SCAN+rVV10", "starting_structure": "a calculated one from the Materials Project"}, "ground_state": {"method": "r²SCAN+rVV10", "program": "dft", "energy_above_hull_meV_per_atom": 17, "magnetic_order": "none"}, "notes_on_the_results": {"notes": ["By Löwdin's projections, Sn1's valence shell holds 1.35 s and 2.44 p electrons, of which the p orbital along the axis of Vzz holds 0.92 electrons, and the two across it 0.76 each on average; Sn2's valence shell holds 1.39 s and 2.40 p electrons, of which the p orbital along the axis of Vzz holds 0.95 electrons, and the two across it 0.73 each on average. These counts move charge from anions to cations, so they compare only between sites with like neighbours, and to about 0.03 electron. In our tests such counts followed large changes of a gradient, but not always those of about 10%. In a few test crystals an s electron was worth about +3.6 mm/s of shift, and a p electron −0.4."]}, "run_times": {"this_property": ["r²SCAN+rVV10 single point with electric field gradients, 2 runs (40 atoms): 4.2 min (96 k-points) and 5.3 min (48 k-points) on 16 vCPUs.", "r²SCAN+rVV10 single point (40 atoms, 96 k-points): 6.0 min on 16 vCPUs (AMD EPYC).", "Together these used 4.2 vCPU-hours."]}}